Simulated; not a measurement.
{"reaction": "Sr(allyl)2 → Sr(allyl) + allyl", "what": "Loss of allyl from bis(allyl)strontium as a radical, in the gas", "ligands": {"allyl": "allyl"}, "about": "Each species is calculated as one uncharged molecule in vacuum, in its lowest form found, whatever its form in a real solid, liquid or vapour. Molecules are chosen to fill series, and some have never been made.", "series": ["Loss of allyl from M(allyl)2 as a radical, in the gas", "Loss of X from SrX2 as a radical, in the gas"], "method": {"program": "The DFT code, in Gaussian basis sets, with all electrons and scalar relativity (X2C).", "structures": "Shapes, conformers and spins were searched with the learned potential OrbMol-v2. The lowest few of each spin were then relaxed in PBE0-D3(BJ), which also gave the harmonic vibrations. That used x2c-TZVPPall on C and H, and the energies' basis on other atoms.", "energies": "Single points on those structures, each with a search for lower electronic states, in x2c-TZVPPall (quadruple zeta from K on) with added diffuse functions, and with no counterpoise correction. Open shells are unrestricted, and so is a singlet where that lowers it. Each species has the spin that is lowest in ωB97M-V, which is the main method. ωB97M(2) is a double hybrid.", "CCSD(T)": "On restricted Hartree–Fock orbitals, in x2c-TZVPPall, plus MP2's change on going to x2c-QZVPPall with added diffuse functions. Hf to Hg instead have cc-pwCVTZ-PP and cc-pwCVQZ-PP, with core potentials. The valence is correlated, with any shells just under it, and the rest is frozen. It isn't extrapolated to a complete basis. Where CCSD(T)'s reference wasn't Hartree–Fock's lowest determinant, both runs of MP2 kept that reference, by maximum overlap. ", "thermal_terms": "An ideal gas at 1 bar, of rigid rotors with PBE0-D3(BJ)'s unscaled harmonic vibrations. The entropy of modes under about 100 cm⁻¹ is damped by Grimme's formula. Only one conformer counts, so entropies and free energies of floppy molecules are rough. All the methods share these terms, and the spin–orbit shift.", "charges_and_bond_orders": "Intrinsic charges and spin populations come from the DFT code's own form of intrinsic atomic orbitals, and bond orders are Wiberg–Mayer indices in similar orbitals.", "spin_orbit_coupling": "Its shift is that of self-consistent two-component PBE0, in a triple-zeta basis with spin–orbit core potentials on heavy atoms. A light degenerate radical has its first-order lowering instead, and a free F, Cl or Br atom has its hydride's shift plus that lowering (an atom's from the DFT code's built-in PBE atom)."}, "check_against_measurements": "This reaction counts as unchecked, as the check had too few cases like it. On 36 measured main-group bond enthalpies (nearly all to H, halogens or alkyls, and none of them to Ga or In), ωB97M-V is off by a mean of 10 kJ/mol (3.1%), and passes the marks that were set beforehand.", "check_of_the_search": "Of 139 random reactions that were searched again, with 2.5 times the effort and other random starts, 0 of 263 species and 2 of 32 saddles came out over 4 kJ/mol lower. The largest fall in a barrier was 41 kJ/mol (13%). The reaction enthalpies moved by a mean of 0.1 kJ/mol (0.04%). That leaves out 1 whose repeat hadn't ended.", "doubts": ["Some of these results are doubtful; see the notes after them."], "products_less_reactants": {"enthalpy_at_298_K_kJ_per_mol": {"ωB97M-V": 244.7, "PBE0-D3(BJ)": 226.1, "r²SCAN-D4": 221.5, "ωB97M(2)": 229.9, "CCSD(T)": 233.7}, "agreement": "The 5 values agree on its sign. They span 23 kJ/mol, or 9% of ωB97M-V's.", "its_parts_kJ_per_mol": {"ωB97M-V electronic energy": 249.2, "spin–orbit shift": 0.0, "PBE0-D3(BJ) zero-point energy": -4.2, "heating to 298 K": -0.4}, "PBE0-D3(BJ)_entropy_at_298_K_J_per_mol_K": 169, "ωB97M-V_Gibbs_energy_at_1_bar_kJ_per_mol": {"298 K": 194, "500 K": 158, "700 K": 122}, "D3(BJ)_dispersion's_part_of_PBE0's_value_kJ_per_mol": 7.1}, "the_broken_bond_in_PBE0-D3(BJ)": {"ligand": "allyl", "binds": "by 3 of its 3 possible donor atoms", "distances_Å": {"Sr–C": [2.699, 2.702, 2.724]}, "sum_of_those_bonds'_orders": 0.38, "ligand's_intrinsic_charge_e": -0.95, "ligand's_Bader_charge_e": -0.77, "electronic_energy_to_part_the_unrelaxed_fragments_kJ_per_mol": 253, "their_relaxation_afterwards_kJ_per_mol": {"the rest": 0, "the ligand": -23}}, "ceilings_on_the_rate": {"method": "A rough ceiling, as no path was searched: the equilibrium constant, times the rate at which the two products would rejoin if every collision of hard spheres 5 Å across did so, and at most kT/h. A barrier to rejoining, a change of spin or the need to line up makes the real rate lower, perhaps by powers of ten. It's the forward rate alone, in the high-pressure limit, so a small molecule at a reactor's pressure can be far slower, and a surface far faster. The rates aren't checked against measurements, and an error of 10 kJ/mol changes one 8-fold at 300 °C. The methods share their entropies, whose error can be tenfold too, and isn't in the spread.", "200 °C": {"log10_of_the_rate_per_s": {"ωB97M-V": -8.1, "PBE0-D3(BJ)": -6.1, "r²SCAN-D4": -5.6, "ωB97M(2)": -6.5, "CCSD(T)": -6.9}, "spread_across_methods_in_powers_of_ten": 2.6, "in_ωB97M-V": {"set_by": "the products' parting", "ΔH_kJ_per_mol": 242, "log10_of_the_prefactor_of_exp(−ΔH/RT)_per_s": 18.6}}, "300 °C": {"log10_of_the_rate_per_s": {"ωB97M-V": -3.4, "PBE0-D3(BJ)": -1.7, "r²SCAN-D4": -1.3, "ωB97M(2)": -2.1, "CCSD(T)": -2.4}, "spread_across_methods_in_powers_of_ten": 2.1, "in_ωB97M-V": {"set_by": "the products' parting", "ΔH_kJ_per_mol": 241, "log10_of_the_prefactor_of_exp(−ΔH/RT)_per_s": 18.5}}, "400 °C": {"log10_of_the_rate_per_s": {"ωB97M-V": -0.1, "PBE0-D3(BJ)": 1.4, "r²SCAN-D4": 1.7, "ωB97M(2)": 1.1, "CCSD(T)": 0.8}, "spread_across_methods_in_powers_of_ten": 1.8, "in_ωB97M-V": {"set_by": "the products' parting", "ΔH_kJ_per_mol": 239, "log10_of_the_prefactor_of_exp(−ΔH/RT)_per_s": 18.5}}}, "species": [{"species": "Sr(allyl)2", "name": "bis(allyl)strontium", "formula": "C6H10Sr", "spin": "singlet", "starts_relaxed": {"by the learned potential": 32, "by DFT, until clearly higher": 2}, "in_PBE0-D3(BJ)": {"bonds_to_the_centre": [{"ligand": "allyl", "count": 2, "binds": "by 3 of its 3 possible donor atoms", "distances_Å": {"Sr–C": [2.699, 2.702, 2.724]}, "sum_of_those_bonds'_orders": 0.38, "ligand's_intrinsic_charge_e": -0.95}], "angles_degrees": {"allyl–Sr–allyl": [175]}, "centre's_charge_e": {"intrinsic": 1.89, "Bader": 1.53}, "dipole_moment_D": 0.88, "highest_filled_level_eV": -5.22, "orbital_gap_eV": 4.11, "zero_point_energy_kJ_per_mol": 355.6, "entropy_at_298_K_J_per_mol_K": 406, "strongest_harmonic_infrared_bands_[cm⁻¹,km/mol]": [[647, 383], [711, 84], [783, 262], [1266, 151], [1582, 465]], "atoms_Å": "Sr 0.000 0.000 0.000; C 1.900 1.066 -1.593; C 2.546 0.891 -0.374; C 2.157 1.374 0.870; H 2.326 0.652 -2.497; H 1.263 1.942 -1.737; H 3.348 0.151 -0.365; H 2.767 1.181 1.742; H 1.536 2.271 0.924; C -1.632 -2.015 0.750; C -2.497 -1.068 0.212; C -2.626 0.267 0.574; H -1.279 -1.892 1.777; H -1.650 -3.034 0.388; H -3.005 -1.360 -0.709; H -3.358 0.895 0.085; H -2.348 0.576 1.585"}}, {"species": "Sr(allyl)", "name": "(allyl)strontium", "formula": "C3H5Sr", "spin": "doublet", "⟨S²⟩_in_ωB97M-V": 0.75, "starts_relaxed": {"by the learned potential": 24, "by DFT, until clearly higher": 1}, "in_PBE0-D3(BJ)": {"bonds_to_the_centre": [{"ligand": "allyl", "count": 1, "binds": "by 3 of its 3 possible donor atoms", "distances_Å": {"Sr–C": [2.68, 2.68, 2.702]}, "sum_of_those_bonds'_orders": 0.41, "ligand's_intrinsic_charge_e": -0.97}], "centre's_charge_e": {"intrinsic": 0.97, "Bader": 0.79}, "centre's_intrinsic_spin_population": 0.95, "dipole_moment_D": 1.36, "highest_filled_level_eV": -3.65, "orbital_gap_eV": 1.98, "zero_point_energy_kJ_per_mol": 177.6, "entropy_at_298_K_J_per_mol_K": 317, "strongest_harmonic_infrared_bands_[cm⁻¹,km/mol]": [[261, 33], [716, 30], [786, 144], [1269, 35], [1581, 72]], "atoms_Å": "Sr 0.000 0.000 0.000; C -0.736 2.032 -1.585; C 0.642 2.175 -1.470; C 1.612 1.222 -1.758; H -1.144 1.323 -2.307; H -1.393 2.849 -1.320; H 0.983 3.043 -0.904; H 2.660 1.451 -1.617; H 1.400 0.446 -2.494"}}, {"species": "allyl", "name": "allyl radical", "formula": "C3H5", "smiles": "[CH2]C=C", "spin": "doublet", "⟨S²⟩_in_ωB97M-V": 0.783}], "notes_on_the_results": {"doubts": ["The DFT code warned of allyl in CCSD(T) (reference not lowest), so that method's value is less sure."]}, "run_times": ["search over shapes, conformers and spins, with the learned potential OrbMol-v2, 3 runs (8 to 17 atoms): 21 to 89 s each on 4 vCPUs (AMD EPYC).", "PBE0-D3(BJ) relaxations and vibrations, in the DFT code (17 atoms): 172 s on 8 vCPUs (AMD EPYC).", "single points in four functionals, with PBE0's charges and bond orders, in the DFT code (17 atoms): 143 s on 8 vCPUs (AMD EPYC).", "PBE0-D3(BJ) relaxations and vibrations, in the DFT code, 2 runs (8 to 9 atoms): 36 to 180 s each on 4 vCPUs (AMD EPYC).", "single points in four functionals, with PBE0's charges and bond orders, in the DFT code, 2 runs (8 to 9 atoms): 14 to 212 s each on 4 vCPUs (AMD EPYC).", "PBE0 single points without and with spin–orbit coupling, in the DFT code, 3 runs (8 to 17 atoms): 6 to 62 s each on 4 vCPUs (AMD EPYC).", "CCSD(T) in a triple-zeta basis, and MP2 in a quadruple-zeta one, in the DFT code (17 atoms): 361 s on 16 vCPUs (AMD EPYC).", "CCSD(T) in a triple-zeta basis, and MP2 in a quadruple-zeta one, in the DFT code, 3 runs (8 to 9 atoms): 27 to 360 s each on 8 vCPUs (AMD EPYC).", "PBE0-D3(BJ) single points of the two unrelaxed fragments, in the DFT code (9 atoms): 16 s on 4 vCPUs (AMD EPYC)."]}